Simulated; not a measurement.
{"formula": "Ta6Mn5Ru", "space_group": "Immm", "property": "orbital make-up of the electronic states", "method": {"name": "r²SCAN, with Löwdin's projections of the states", "program": "our DFT code", "known_error": "In our tests on 61 crystals, our DFT code and VASP agreed within 0.05 eV on a centre and 1 point on a share nine times in ten, but another choice of orbitals often changes a share by 10 to 60% of itself, and typically moves a centre by 0.1 eV, or by 0.3 for an early metal's d and 0.7 for a metal's p."}, "notes": ["Our DFT code projects the states on free atoms' orbitals, made orthogonal by Löwdin's method, and our own script averages over energy, so counts and shares are approximate.", "A shell's centre is the mean energy of the middle 80% of its filled states, over all its element's atoms, and its marks are the means around their 10% and 90% points. Its count includes its share of the bonds, so a formally empty shell has one too.", "Energies are from the Fermi level, and states are counted down to −12 eV, or −17 for Ta 5d. A shell may have gaps between its marks, so its centre is a mean and needn't be a level. Weight in a distant band can pull a mark far out, and the centre too.", "Densities of states are of both spins, and are converged to about 5%, except beside narrow peaks and in dips. Those at the Fermi level are averaged over about 0.1 eV, so beside a steep edge they take in its tail.", "The rest of the states lies in shells that aren't named, such as most elements' outer s, or in no orbital, as between the atoms. Most metals' empty p shells aren't projected on, so their neighbours' counts and shares take in part of that weight.", "These states are calculated without spin–orbit coupling, which would split Ta 5d."], "values": {"filled_shells": {"Ta 5d": {"electrons_per_atom": 4.0, "centre_eV": -3.18, "lower_mark_eV": -5.1, "upper_mark_eV": -1.5}, "Mn 3d": {"electrons_per_atom": 6.0, "centre_eV": -2.17, "lower_mark_eV": -4.0, "upper_mark_eV": -1.1}, "Ru 4d": {"electrons_per_atom": 7.3, "centre_eV": -3.81, "lower_mark_eV": -5.3, "upper_mark_eV": -1.8}}, "states_at_the_fermi_level_per_eV_per_atom": 0.22, "mean_states_per_eV_per_atom_in_ranges_from_the_fermi_level": {"−1.5 to 0 eV": 0.62, "−0.3 to 0 eV": 0.25, "0 to 0.3 eV": 0.26, "0 to 1.5 eV": 1.3}, "shares_at_the_fermi_level_percent": {"Ta 5d": 39, "Mn 3d": 39, "Ru 4d": 6, "the rest": 17}, "states_at_the_fermi_level_per_eV_per_atom_of_its_element": {"Ta 5d": 0.17, "Mn 3d": 0.21, "Ru 4d": 0.15}}, "structure": {"cell": {"a": 4.335, "b": 6.132, "c": 12.992}, "sites": [["Ta", "4g", 0, 0.2437, 0], ["Ta", "8l", 0, 0.2531, 0.3307], ["Mn", "2b", 0, 0.5, 0.5], ["Mn", "4i", 0, 0, 0.1666], ["Mn", "4j", 0.5, 0, 0.3335], ["Ru", "2c", 0.5, 0.5, 0]], "relaxed_in": "r²SCAN", "starting_structure": "a calculated one from the Alexandria database"}, "ground_state": {"method": "r²SCAN", "program": "our DFT code", "energy_above_hull_meV_per_atom": 0, "magnetic_order": "none"}, "notes_on_the_results": {"notes": ["Within 1.5 eV of the Fermi level the density of states, per eV and atom and averaged over about 0.1 eV, is highest (2.49) at +0.90 eV. Within 1.5 eV of the Fermi level it is lowest (0.16) at −0.50 eV."]}, "run_times": {"this_property": ["Our DFT code, r²SCAN single point with density of states (12 atoms, 9×9×9 k-mesh, 16×16×16 k-mesh for the density of states): 63 s on 16 vCPUs (AMD EPYC)."]}}